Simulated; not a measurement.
{"formula": "SbOF3", "space_group": "P-1", "property": "Seebeck coefficient against doping and temperature", "of": {"carriers": "holes"}, "method": {"name": "Boltzmann equation at a constant relaxation time, on HSE06's bands with spin–orbit coupling, as our own script fitted them to its levels and r²SCAN's", "program": "The DFT code and BoltzTraP2 26.3.1", "known_error": "In our only tests with gaps over 1 eV in r²SCAN, on three oxides and TiCoSb, whose gaps reach 2.2 eV, it fell short of all 14 measured coefficients, typically by a third."}, "notes": ["BoltzTraP2 interpolated the bands from 149 k-points that symmetry leaves distinct, and misses further points near the edges by about 1 meV.", "Each mass is that of one parabolic band with as many holes and the same conductivity or Seebeck coefficient.", "The values without an axis are for grains of all orientations side by side. In so low a symmetry the axes are the conductivity's principal ones, which are found anew at each doping and temperature.", "While one sign of carrier conducts, the coefficient depends on how the relaxation time changes with energy, and not on its length. The second set of values has scattering in proportion to the density of states, which in doped crystals missed measurements by more, nearly always falling short, and sometimes had the wrong sign.", "Doping only moves the Fermi level in the static crystal's bands, which is crude at 10²¹ per cm³. Phonon drag and polarons are left out, and whether the crystal can be so doped or so heated isn't calculated.", "The remaining notes are on the crystal's structure and ground state.", "The gap of a halide in r²SCAN+rVV10 is typically 25 to 35% too narrow, by our tests."], "caution": "Some of these results are doubtful; see the notes after them.", "structure": {"cell": {"a": 5.428, "b": 7.787, "c": 8.277, "alpha": 95.44, "beta": 115.02, "gamma": 100.42}, "sites": [["Sb", "2i", 0.0284, 0.0281, 0.2103], ["Sb", "2i", 0.0877, 0.3159, 0.5736], ["O", "2i", 0.0314, 0.7688, 0.6785], ["O", "2i", 0.1288, 0.8903, 0.3969], ["F", "2i", 0.0641, 0.8587, 0.0159], ["F", "2i", 0.184, 0.4475, 0.8003], ["F", "2i", 0.2336, 0.559, 0.5192], ["F", "2i", 0.3437, 0.1038, 0.9061], ["F", "2i", 0.4011, 0.1293, 0.2699], ["F", "2i", 0.4458, 0.2766, 0.6463]], "relaxed_in": "r²SCAN+rVV10", "starting_structure": "a calculated one from the Alexandria database"}, "values": {"net_doping_per_cm3": [1e+18, 1e+19, 1e+20, 1e+21], "seebeck_coefficient_microvolt_per_K": {"300 K": [748, 550, 352, 155], "600 K": [802, 604, 405, 207], "900 K": [832, 633, 435, 236]}, "seebeck_coefficient_with_scattering_by_density_of_states_microvolt_per_K": {"300 K": [723, 524, 326, 132], "600 K": [785, 587, 388, 191], "900 K": [819, 620, 422, 223]}, "seebeck_coefficient_by_axis_microvolt_per_K": {"best conducting": {"300 K": [746, 547, 349, 152], "600 K": [799, 601, 402, 204], "900 K": [827, 629, 430, 231]}, "second": {"300 K": [762, 563, 365, 168], "600 K": [812, 614, 415, 216], "900 K": [840, 642, 443, 244]}, "third": {"300 K": [724, 525, 327, 131], "600 K": [793, 595, 397, 202], "900 K": [847, 649, 451, 256]}}, "conductivity_over_relaxation_time_1e18_per_ohm_m_s": {"300 K": [0.0024, 0.024, 0.23, 2.0], "600 K": [0.0015, 0.015, 0.15, 1.3], "900 K": [0.001, 0.01, 0.1, 0.97]}, "conductivity_over_relaxation_time_by_axis_1e18_per_ohm_m_s": {"best conducting": {"300 K": [0.0051, 0.05, 0.5, 4.3], "600 K": [0.0031, 0.031, 0.31, 2.8], "900 K": [0.0022, 0.021, 0.21, 2.0]}, "second": {"300 K": [0.0016, 0.016, 0.16, 1.5], "600 K": [0.0011, 0.011, 0.11, 1.0], "900 K": [0.00083, 0.0083, 0.083, 0.78]}, "third": {"300 K": [0.00039, 0.0039, 0.038, 0.29], "600 K": [0.00021, 0.0021, 0.021, 0.18], "900 K": [0.00015, 0.0015, 0.015, 0.14]}}, "fermi_level_below_the_valence_band_top_eV": {"300 K": [-0.18, -0.12, -0.06, 0.01], "600 K": [-0.4, -0.28, -0.16, -0.04], "900 K": [-0.65, -0.47, -0.29, -0.1]}, "conductivity_mass_in_electron_masses": {"300 K": [12, 12, 12, 14], "600 K": [19, 19, 19, 21], "900 K": [27, 27, 27, 29]}, "seebeck_mass_in_electron_masses": {"300 K": [7.2, 7.2, 7.1, 6.4], "600 K": [5.5, 5.5, 5.4, 5.1], "900 K": [4.6, 4.6, 4.5, 4.3]}, "highest_power_factor_over_relaxation_time_1e10_W_per_m_K2_s": {"300 K": 5.1, "600 K": 5.7, "900 K": 5.4}, "doping_at_that_power_factor_per_cm3": {"300 K": 7e+20, "600 K": 1e+21, "900 K": 1e+21}, "seebeck_coefficient_at_that_power_factor_microvolt_per_K": {"300 K": 187, "600 K": 207, "900 K": 236}, "gap_of_these_bands_eV": 4.9}, "ground_state": {"method": "r²SCAN+rVV10", "program": "dft", "energy_above_hull_meV_per_atom": 33, "magnetic_order": "none"}, "notes_on_the_results": {"notes": ["The holes are so heavy that they may hop rather than move in bands, which the calculation assumes.", "The bands are r²SCAN's, corrected by a fit to HSE06's own levels at 37 k-points. Near the edges the fit misses a point that is left out of it by about 4 meV, on average.", "The bands have a gap of 4.90 eV, against a gap of 3.69 eV in r²SCAN with spin–orbit coupling.", "Within 0.3 eV of their top, the valence bands have maxima at the zone-boundary point k = (0, 0.5, 0) (one valley), at Γ (one valley, 0.20 eV lower) and at the zone-boundary point k = (0, 0, 0.5) (one valley, 0.23 eV lower). Here k is in the reciprocal axes of the conventional cell. Valleys with a barrier of under 15 meV between them count as one.", "The highest power factor is sought among the dopings of 10¹⁷ to 10²¹ per cm³ that give the coefficient the carriers' own sign, and leave the Fermi level within 0.5 eV of the gap. At 600 and 900 K it is still rising at one of those limits.", "The remaining notes are on the crystal's structure and ground state.", "The crystal's relaxation moved far from the starting structure.", "Another structure of this formula, one built by analogy with a form of IOF₃, in space group P2_12_12_1, whose strongest bonds, judged by their lengths, form a three-dimensional network, lies 27 meV per atom below the crystal."]}, "run_times": {"this_property": ["r²SCAN single point (20 atoms, 40 k-points): 17 s on 4 vCPUs (AMD EPYC).", "r²SCAN single point (20 atoms, 140 k-points): 16 s on 16 vCPUs (AMD EPYC).", "r²SCAN single point with band energies, 2 runs (20 atoms, 40 k-points): 8 s (bands at 14 k-points) and 24 s (bands at 128 k-points) on 16 vCPUs (AMD EPYC).", "r²SCAN+SOC single point with band energies, 6 runs (20 atoms, 40 k-points): from 11 s (bands at 7 k-points) to 55 s (bands at 71 k-points) on 16 vCPUs, summing to 3.2 min.", "Gaussian-process model of a hybrid's correction to the bands, 3 runs: 1 s each on 4 vCPUs (AMD EPYC), summing to 3 s.", "HSE06+SOC single point with band energies, 3 runs (20 atoms, 12 k-points, light settings): from 74 s (bands at 9 k-points) to 4.9 min (bands at 12 k-points) on 16 vCPUs, summing to 7.4 min.", "BoltzTraP2, band interpolation and Boltzmann transport (20 atoms, 9 bands, 149 irreducible k-points): 5 s on 4 vCPUs (AMD EPYC).", "BoltzTraP2, band interpolation and search for valleys (20 atoms, 9 bands, 149 irreducible k-points): 3 s on 4 vCPUs (AMD EPYC).", "Together these used 3.1 vCPU-hours."]}}